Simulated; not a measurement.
{"formula": "KGaSb", "space_group": "Pmmn", "property": "plasma frequency and Fermi velocity", "method": {"name": "r²SCAN+rVV10", "program": "The DFT code and BoltzTraP2 26.3.1", "known_error": "In our tests on 28 metals, its plasma frequencies missed the measured ones by 13% in the median and were mostly too high, most of all in the magnets Fe and FeSn, at 1.7 and 2.6 times the measured."}, "notes": ["BoltzTraP2 interpolated the bands from 490 irreducible k-points. The sums over the Fermi surface are at 300 K, without spin–orbit coupling. The plasma frequency is Drude's, unscreened. All electrons are taken to have one mean free path λ, which isn't calculated. Correlations that make electrons heavier are left out."], "values": {"plasma_frequency_eV": 4.39, "rms_fermi_velocity_1e5_m_per_s": 10.8, "resistivity_times_mean_free_path_1e-16_ohm_m2": 28.9, "lowest_plasma_frequency_eV": 0.62, "highest_plasma_frequency_eV": 5.67, "resistivity_times_mean_free_path_along_best_axis_1e-16_ohm_m2": 17.2, "resistivity_times_mean_free_path_along_worst_axis_1e-16_ohm_m2": 752}, "structure": {"origin_choice": 2, "cell": {"a": 4.961, "b": 5.063, "c": 7.437}, "sites": [["K", "2a", 0.25, 0.25, 0.171], ["Ga", "2b", 0.25, 0.75, 0.5047], ["Sb", "2a", 0.25, 0.25, 0.6811]], "relaxed_in": "r²SCAN+rVV10", "starting_structure": "a calculated one from the Alexandria database"}, "ground_state": {"method": "r²SCAN+rVV10", "program": "dft", "energy_above_hull_meV_per_atom": 50, "magnetic_order": "none"}, "notes_on_the_results": {"notes": ["The plasma frequency is 5.67 eV along b, 5.03 along a and 0.62 along c, with a root mean square of 4.39. On their own k-mesh, these sums have 0.20 states per eV and atom at the Fermi level.", "The resistivity times λ is 17.2 × 10⁻¹⁶ Ω m² along b, 22.6 along a and 752 along c, with a harmonic mean of 28.9."]}, "run_times": {"this_property": ["r²SCAN+rVV10 single point with band energies (6 atoms, 240 k-points, bands at 80 k-points): 26 s on 4 vCPUs (Intel Xeon).", "r²SCAN+rVV10 single point with band energies, 4 runs (6 atoms, 240 k-points): from 10 s (bands at 200 k-points) to 13 s (bands at 320 k-points) on 16 vCPUs (Intel Xeon), summing to 45 s.", "BoltzTraP2, band interpolation and Boltzmann transport, 3 runs (6 atoms, 3 bands): from 4 s (80 irreducible k-points) to 4 s (490 irreducible k-points) on 4 vCPUs (AMD EPYC), summing to 12 s.", "Together these used 15 vCPU-minutes."]}}